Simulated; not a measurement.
{"formula": "Cd2SnSiAs4", "space_group": "I-4", "property": "surface energy and band edges", "of": {"face": "(1 1 0)", "terminations": ["CdSiAs2, with As at 1.94 Å beneath it as cut", "As, with CdSn at 0.18 Å beneath it as cut"]}, "method": {"name": "r²SCAN+rVV10 on a slab, with HSE06 for the band edges that are marked so", "program": "dft", "known_error": "In our tests on ten faces, ionisation energies were on average 0.4 eV off in HSE06 and 0.8 in r²SCAN, and up to 1.1 and 1.7 too low (MgO), and seven faces' affinities 0.3 and 0.4 eV off on average, and up to 0.9 and 1.2; the surface energy is untested."}, "notes": ["The cut breaks 4.1 Cd–As (2.63 to 2.66 Å), 2.1 Si–As (2.36 Å) and 2.1 Sn–As (2.61 Å) bonds per nm², for the two new faces together.", "The slab's two sides differ, so its energy and stress are their means, and any pair of numbers is in the order of the terminations.", "The slab is bare and stoichiometric. A learned potential (PET-OMat) chose its cut and starting positions, from which r²SCAN+rVV10 relaxed it, with its middle held. A reconstruction may have been missed.", "The values leave out spin–orbit coupling."], "caution": "The crystal's structure or ground state is in some doubt; see the notes after the results.", "values": {"mean_surface_energy_J_per_m2": 0.73, "ionisation_energy_eV": [5.26, 5.12], "electron_affinity_eV": [4.68, 4.54], "ionisation_energy_hse06_eV": [5.39, 5.24], "electron_affinity_hse06_eV": [4.48, 4.33], "mean_tensile_surface_stress_averaged_over_directions_N_per_m": 0.8, "outer_atoms_move_out_from_slab_middle_A": [{"As": {"least": 0.15, "greatest": 0.42}, "Cd": -0.42, "Si": -0.5}, {"As": 0.33}]}, "structure": {"cell": {"a": 6, "c": 11.447}, "sites": [["Cd", "2a", 0, 0, 0], ["Cd", "2c", 0, 0.5, 0.25], ["Sn", "2b", 0, 0, 0.5], ["Si", "2d", 0, 0.5, 0.75], ["As", "8g", 0.2279, 0.2697, 0.6333]], "relaxed_in": "r²SCAN+rVV10", "starting_structure": "a calculated one, made by putting other elements into a structure from the Materials Project or the Crystallography Open Database and relaxing it with the learned potential PET-OMat", "slab": {"atoms": 40, "thickness_A": 21.2, "surface_cell": {"a": 7.12, "b": 7.12, "gamma": 106.9}}}, "ground_state": {"method": "r²SCAN+rVV10", "program": "dft", "energy_above_hull_meV_per_atom": 2, "magnetic_order": "none"}, "notes_on_the_results": {"notes": ["The remaining notes are on the crystal's structure and ground state.", "At its size, the gap in r²SCAN+rVV10 is typically 20 to 40% too narrow, by our tests, and can be under half the real one."]}, "run_times": {"this_property": ["The learned potential PET-OMat, first guess at the structure, which DFT may not use (8 atoms): 11 s on 4 vCPUs (AMD EPYC).", "The learned potential PET-OMat, screening and relaxations of candidate slabs, 3 runs (at most 128 atoms): from 61 s (1 face) to 7.2 min (14 faces) on 16 vCPUs, summing to 9.3 min.", "r²SCAN+rVV10 single point, 28 runs: from 16 s (24 atoms, 9 k-points, cell with vacuum) to 4.2 min (64 atoms, 40 k-points, cell with vacuum) on 16 vCPUs, summing to 41 min.", "r²SCAN+rVV10 single point, 2 runs (8 atoms): 18 s (128 k-points) and 20 s (140 k-points) on 4 vCPUs.", "r²SCAN+rVV10 single point (24 atoms, 16 k-points, cell with vacuum): 4 s on one H100 GPU.", "r²SCAN+rVV10 relaxation in a fixed cell, 9 runs (cell with vacuum): from 43 s (24 atoms, 16 k-points, 7 steps) to 4.0 min (64 atoms, 24 k-points, 6 steps) on 16 vCPUs, summing to 20 min.", "r²SCAN+rVV10 single point with band energies, 3 runs (cell with vacuum): from 88 s (40 atoms, 16 k-points, bands at 20 k-points) to 3.9 min (64 atoms, 15 k-points, bands at 17 k-points) on 16 vCPUs (AMD EPYC), summing to 9.2 min.", "r²SCAN+rVV10 single point with band energies, 2 runs (8 atoms, bands at 1 k-point): 10 s (75 k-points) and 12 s (5×5×5 k-mesh) on 4 vCPUs (AMD EPYC).", "HSE06 single point with band energies (8 atoms, 75 k-points, bands at 3 k-points): 30 s on 16 vCPUs (AMD EPYC).", "HSE06 single point (24 atoms, 9 k-points, cell with vacuum): 7.3 min on 16 vCPUs (AMD EPYC).", "HSE06 single point, 3 runs (48 atoms, 6 k-points, cell with vacuum): 28 to 38 min each on 32 vCPUs (AMD EPYC), summing to 1.7 h.", "Together these used 77 vCPU-hours and 4 s of an H100.", "These runs were for 6 cuts of its faces together."]}}